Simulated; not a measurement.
{"formula": "C4H4N4O2Zn", "space_group": "P2_1/c", "property": "orbital make-up of the electronic states", "method": {"name": "r²SCAN+rVV10, with Löwdin's projections of the states", "program": "our DFT code", "known_error": "In our tests on 61 crystals, our DFT code and VASP agreed within 0.05 eV on a centre and 1 point on a share nine times in ten, but another choice of orbitals often changes a share by 10 to 60% of itself, and typically moves a centre by 0.1 eV, or by 0.3 for an early metal's d and 0.7 for a metal's p."}, "notes": ["Our DFT code projects the states on free atoms' orbitals, made orthogonal by Löwdin's method, and our own script averages over energy, so counts and shares are approximate.", "A shell's centre is the mean energy of the middle 80% of its filled states, over all its element's atoms, and its marks are the means around their 10% and 90% points. Its count includes its share of the bonds, so a formally empty shell has one too.", "What a shell has below the lowest energy that is counted, as in the 2s bands of N, O and F, is left out, so its count can be short.", "In our tests against measurement (in arXiv:1505.05245 and arXiv:2007.11150), r²SCAN put the d states of Zn and Cd 1.6 to 3.2 eV too high.", "Energies are from the valence-band top, and states are counted down to −12 eV, or −17 for Zn 3d. A shell may have gaps between its marks, so its centre is a mean and needn't be a level. Weight in a distant band can pull a mark far out, and the centre too.", "The shares of the highest filled and the lowest empty state are means over any states that are degenerate with them. Those within 0.3 eV can differ, since a flatter band nearby can outweigh that state.", "The rest of the states lies in shells that aren't named, such as most elements' outer s, or in no orbital, as between the atoms. Most metals' empty p shells aren't projected on, so their neighbours' counts and shares take in part of that weight.", "The remaining notes are on the crystal's structure and ground state.", "The gap in r²SCAN+rVV10 is typically 20 to 30% too narrow, by our tests."], "caution": "The crystal's structure or ground state is in some doubt; see the notes after the results.", "structure": {"cell": {"a": 6.6, "b": 10.367, "c": 8.742, "beta": 100.56}, "sites": [["Zn", "4e", 0.2321, 0.2462, 0.2786], ["C", "4e", 0.0238, 0.5153, 0.7754], ["C", "4e", 0.1745, 0.5742, 0.9024], ["C", "4e", 0.3583, 0.6276, 0.8385], ["C", "4e", 0.4756, 0.1804, 0.5371], ["O", "4e", 0.3114, 0.2259, 0.5716], ["O", "4e", 0.4945, 0.1747, 0.3959], ["N", "4e", 0.0287, 0.1048, 0.2223], ["N", "4e", 0.132, 0.0779, 0.812], ["N", "4e", 0.1283, 0.6145, 0.4015], ["N", "4e", 0.224, 0.506, 0.4217], ["H", "4e", 0.1022, 0.6527, 0.956], ["H", "4e", 0.2252, 0.5027, 0.9926], ["H", "4e", 0.3103, 0.7039, 0.7534], ["H", "4e", 0.428, 0.5527, 0.7762]], "relaxed_in": "r²SCAN+rVV10", "starting_structure": "a measured one from the Crystallography Open Database"}, "values": {"filled_shells": {"Zn 3d": {"electrons_per_atom": 9.9, "centre_eV": -4.15, "lower_mark_eV": -5.6, "upper_mark_eV": -2.3}, "C 2p": {"electrons_per_atom": 2.6, "centre_eV": -4.73, "lower_mark_eV": -9.4, "upper_mark_eV": -1.4}, "O 2p": {"electrons_per_atom": 4.8, "centre_eV": -3.09, "lower_mark_eV": -7.2, "upper_mark_eV": -0.5}, "N 2p": {"electrons_per_atom": 3.4, "centre_eV": -3.65, "lower_mark_eV": -9.7, "upper_mark_eV": -0.6}, "H 1s": {"electrons_per_atom": 0.7, "centre_eV": -4.52, "lower_mark_eV": -9.6, "upper_mark_eV": -2.0}}, "shares_within_0.3_eV_of_the_valence_band_top_percent": {"O 2p": 64, "N 2p": 16, "Zn 3d": 11, "C 2p": 6, "the rest": 4}, "shares_within_0.3_eV_of_the_conduction_band_bottom_percent": {"N 2p": 60, "C 2p": 18, "O 2p": 10, "H 1s": 4, "the rest": 7}, "shares_of_the_highest_filled_state_percent": {"O 2p": 59, "N 2p": 18, "Zn 3d": 11, "C 2p": 9, "the rest": 2}, "shares_of_the_lowest_empty_state_percent": {"N 2p": 56, "C 2p": 18, "O 2p": 11, "H 1s": 6, "the rest": 9}}, "ground_state": {"method": "r²SCAN+rVV10", "program": "our DFT code", "energy_above_hull_meV_per_atom": 202, "magnetic_order": "none"}, "notes_on_the_results": {"notes": ["The remaining notes are on the crystal's structure and ground state.", "Its volume ends 5% smaller than in the measured structure from which it began."]}, "run_times": {"this_property": ["Our DFT code, r²SCAN+rVV10 single point with density of states (60 atoms, 36 k-points, 378-point k-mesh for the density of states): 1.9 min on 16 vCPUs (AMD EPYC)."]}}